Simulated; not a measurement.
{"formula": "Bi14WO24", "space_group": "P1", "property": "Bader charges", "method": {"name": "r²SCAN, with Bader's analysis of the density", "program": "our DFT code", "known_error": "In our tests on over 100 crystals, our DFT code's and VASP's mean charges of an element differed by 0.01 e in the median, and by about 0.3 e at most, in perchlorates, where our DFT code's match a calculation with all the electrons."}, "notes": ["Sites are numbered by element in the order of the structure's list, and are given only where an element's atoms differ by 0.05 e or more.", "A Bader charge is not an oxidation state: in a salt it's usually smaller, and in an alloy it also counts how the atoms share the space.", "Our own script averages the atoms' charges, and gives any maximum of the density on a bond between two like atoms of a non-metal or metalloid to those atoms.", "The values leave out spin–orbit coupling.", "The remaining notes are on the crystal's structure and ground state.", "With spin–orbit coupling a gap in r²SCAN is usually too narrow, so it needn't be nearer the real one than the gap without."], "caution": "The crystal's structure or ground state is in some doubt; see the notes after the results.", "structure": {"cell": {"a": 8.773, "b": 8.8, "c": 10.597, "alpha": 114.23, "beta": 114.21, "gamma": 89.84}, "sites": [["Bi", "1a", 0, 0, 0], ["Bi", "1a", 0.0245, 0.4951, 0.3381], ["Bi", "1a", 0.0817, 0.9403, 0.6553], ["Bi", "1a", 0.1195, 0.4359, 0.0056], ["Bi", "1a", 0.2098, 0.872, 0.3162], ["Bi", "1a", 0.2791, 0.3493, 0.6588], ["Bi", "1a", 0.3452, 0.7786, 0.0061], ["Bi", "1a", 0.4249, 0.2823, 0.3375], ["Bi", "1a", 0.4896, 0.7442, 0.6555], ["Bi", "1a", 0.6183, 0.6896, 0.3416], ["Bi", "1a", 0.6874, 0.1558, 0.6603], ["Bi", "1a", 0.7745, 0.6607, -0.0007], ["Bi", "1a", 0.8266, 0.0866, 0.3356], ["Bi", "1a", 0.9086, 0.5609, 0.6925], ["W", "1a", 0.54, 0.1918, 0.9698], ["O", "1a", 0.0141, 0.6211, 0.1609], ["O", "1a", 0.0412, 0.033, 0.4832], ["O", "1a", 0.0638, 0.403, 0.5131], ["O", "1a", 0.1016, 0.8205, 0.8466], ["O", "1a", 0.1576, 0.518, 0.846], ["O", "1a", 0.1776, 0.3402, 0.244], ["O", "1a", 0.2252, 0.7109, 0.4849], ["O", "1a", 0.2555, 0.9786, 0.1557], ["O", "1a", 0.3127, 0.6776, 0.1627], ["O", "1a", 0.3793, 0.222, 0.4908], ["O", "1a", 0.4244, 0.3452, 0.0391], ["O", "1a", 0.4349, 0.5921, 0.7539], ["O", "1a", 0.4428, 0.0998, 0.7641], ["O", "1a", 0.5566, 0.8886, 0.494], ["O", "1a", 0.5527, 0.5485, 0.5], ["O", "1a", 0.5371, 0.0273, 0.0267], ["O", "1a", 0.6703, 0.8464, 0.245], ["O", "1a", 0.7538, 0.2874, 0.0369], ["O", "1a", 0.7362, 0.2216, 0.5088], ["O", "1a", 0.7988, 0.7623, 0.8463], ["O", "1a", 0.8593, 0.4635, 0.8468], ["O", "1a", 0.8854, 0.7263, 0.5078], ["O", "1a", 0.9345, 0.0957, 0.7559], ["O", "1a", 0.9517, 0.9145, 0.154]], "relaxed_in": "r²SCAN", "starting_structure": "a calculated one from the Materials Project"}, "values": {"mean_charges_e": {"Bi": 1.92, "W": 2.86, "O": -1.24}, "charges_of_unlike_sites_e": {"Bi1": 1.9, "Bi2": 1.91, "Bi3": 1.89, "Bi4": 1.95, "Bi5": 1.99, "Bi6": 1.9, "Bi7": 1.95, "Bi8": 1.88, "Bi9": 1.91, "Bi10": 1.9, "Bi11": 1.92, "Bi12": 1.89, "Bi13": 1.89, "Bi14": 1.98, "O1": -1.25, "O2": -1.25, "O3": -1.26, "O4": -1.25, "O5": -1.26, "O6": -1.26, "O7": -1.25, "O8": -1.25, "O9": -1.25, "O10": -1.25, "O11": -1.16, "O12": -1.27, "O13": -1.15, "O14": -1.25, "O15": -1.26, "O16": -1.16, "O17": -1.26, "O18": -1.14, "O19": -1.26, "O20": -1.25, "O21": -1.25, "O22": -1.26, "O23": -1.27, "O24": -1.25}, "mean_basin_volumes_Å3": {"Bi": 20.5, "W": 12.0, "O": 15.3}}, "ground_state": {"method": "r²SCAN", "program": "our DFT code", "energy_above_hull_meV_per_atom": 5, "magnetic_order": "none"}, "notes_on_the_results": {"notes": ["The remaining notes are on the crystal's structure and ground state.", "The crystal's relaxation moved far from the starting structure.", "Learned potentials relaxed some other structures of this formula and put them higher, and DFT didn't calculate them, so one may still be lower.", "The ground state's band edges weren't searched for again with spin–orbit coupling, so its gap with that may be too wide.", "Without spin–orbit coupling, a wide gap in r²SCAN of an oxide of Bi is typically within about 10% of the measured edge of absorption."]}, "run_times": {"this_property": ["Our DFT code, r²SCAN single point with Bader charges (39 atoms, 72 k-points): 70 s on 16 vCPUs (AMD EPYC)."]}}